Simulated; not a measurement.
{"formula": "CsBaSb", "space_group": "P6_3/mmc", "property": "band gap", "method": {"name": "HSE06, without phonons or spin–orbit coupling, but for the values that name the coupling", "program": "dft", "known_error": "In our tests on 150 semiconductors to which it gave 1 to 4 eV, HSE06 missed the measured gap by 0.3 eV on average, and was up to about 1 eV too narrow in ionic ones."}, "notes": ["The change that spin–orbit coupling makes to the gap is from HSE06 made self-consistent with it.", "In our tests on 16 gaps under 4 eV, HSE06 with the coupling was 0.2 eV narrower than measured on average, and it can be 1 eV narrower in an ionic crystal."], "structure": {"cell": {"a": 6.172, "c": 7.514}, "sites": [["Cs", "2a", 0, 0, 0], ["Ba", "2c", "1/3", "2/3", 0.25], ["Sb", "2d", "1/3", "2/3", 0.75]], "relaxed_in": "r²SCAN+rVV10", "starting_structure": "a calculated one from the Alexandria database"}, "values": {"band_gap_eV": 1.01, "gap_type": "indirect", "valence_top_at": "Γ", "conduction_bottom_at": "K", "least_direct_gap_eV": 1.21, "least_direct_gap_at": "Γ", "band_gap_with_spin_orbit_eV": 0.95, "least_direct_gap_with_spin_orbit_eV": 1.15}, "ground_state": {"method": "r²SCAN+rVV10", "program": "dft", "energy_above_hull_meV_per_atom": 0, "band_gap_eV": 0.83, "band_gap_with_spin_orbit_eV": 0.79, "magnetic_order": "none"}, "run_times": {"this_property": ["HSE06 single point with band energies (6 atoms, 100 k-points, bands at 2 k-points): 12 s on 16 vCPUs (AMD EPYC).", "HSE06 single point (6 atoms, 3×3×3 k-mesh): 11 s on 16 vCPUs (Intel Xeon).", "HSE06+SOC single point (6 atoms, 3×3×3 k-mesh): 39 s on 16 vCPUs (Intel Xeon).", "Together these used 17 vCPU-minutes."]}}